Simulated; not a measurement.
{"formula": "Na4SnSe4", "space_group": "P-42_1c", "property": "relaxed structure and formation energy", "method": {"name": "r²SCAN+rVV10", "program": "dft", "known_error": "On compounds with a large volume per atom in our tests, it missed measured formation enthalpies by 0.06 eV per atom and volumes by 1.7% on average. Its competing phases and elements may have used any of our builds. Put on one zero, their energies agreed within 0.13 meV per atom in nine of ten, but about one magnetic run in fifty ended in another state."}, "notes": ["A learned potential took the relaxation's first steps, and DFT finished it. No distortion of lower symmetry was looked for, except any that an order of spins or orbitals brings, so the crystal may be unstable against one.", "The values with spin–orbit coupling rest on a further run, with no atom moved. All the others leave it out.", "The hull is built from a list of measured and predicted phases of these elements, in the same method. Most of those were relaxed by a learned potential and then loosely by DFT, which in a few left the potential's cell as it was.", "The formation energy is relative to bcc Na, grey Sn and trigonal Se.", "Our list of phases has no other structure of this formula, so none was compared.", "The gap in r²SCAN+rVV10 is typically 20 to 30% too narrow, by our tests."], "structure": {"cell": {"a": 8.089, "c": 7.264}, "sites": [["Na", "8e", 0.0917, 0.3042, 0.4713], ["Sn", "2a", 0, 0, 0], ["Se", "8e", 0.0983, 0.7565, 0.8083]], "relaxed_in": "r²SCAN+rVV10", "before_relaxation": {"source": "a calculated one from the Materials Project", "space_group": "P-42_1c", "cell": {"a": 8.164, "c": 7.283}, "sites": [["Na", "8e", 0.0955, 0.3032, 0.4717], ["Sn", "2a", 0, 0, 0], ["Se", "8e", 0.0951, 0.7573, 0.8085]]}}, "values": {"formation_energy_eV_per_atom": -1.085, "energy_above_hull_meV_per_atom": 0, "cohesive_energy_eV_per_atom": 3.17, "band_gap_eV": 1.99, "gap_is_direct": true, "least_direct_gap_eV": 1.99, "density_g_per_cm3": 3.68, "volume_Å3_per_atom": 26.41, "magnetic_order": "none", "formation_energy_with_spin_orbit_eV_per_atom": -1.083, "band_gap_with_spin_orbit_eV": 1.95, "least_direct_gap_with_spin_orbit_eV": 1.95, "dimensions_of_bonding": 3, "is_polar": false, "nearest_neighbours_Å": {"Sn–Se": 2.54, "Na–Se": 2.9}, "neighbours": {"Na": "5 Se at 2.90 to 3.16 Å", "Sn": "4 Se at 2.54 Å [SnSe₄ tetrahedron]", "Se": "1 Sn at 2.54 Å and 5 Na at 2.90 to 3.16 Å"}, "shortest_distances_of_other_pairs_Å": {"Na–Na": 3.5, "Na–Sn": 3.67}, "lowest_mixture_of_other_formulas": [{"formula": "Na6Sn2Se7", "space_group": "C2/c", "share_of_atoms": 0.833, "formation_energy_eV_per_atom": -1.013, "structure_is_from": "the Materials Project"}, {"formula": "Na2Se", "space_group": "Fm-3m", "share_of_atoms": 0.167, "formation_energy_eV_per_atom": -1.253, "structure_is_from": "the Materials Project"}], "energy_above_that_mixture_meV_per_atom": -32}, "measured": ["Measured on Na4SnSe4 (tetragonal): band gap 2.17 eV (single crystal).", "Measured on Na4SnSe4 (tetragonal): density 3.607 g/cm³ (single crystal, calculated from X-ray cell).", "Measured on Na4SnSe4 (tetragonal): density 3.61 g/cm³ (single crystal, calculated from X-ray cell)."], "notes_on_the_results": {"notes": ["Through its 5 Se, Na shares edges with 5 Na and 1 Sn, and corners with 10 Na (Na–Se–Na 107 to 158°) and 3 Sn. Through its 4 Se, Sn shares edges with 4 Na, and corners with 12 Na.", "The relaxed crystal is itself among the listed phases, one from the Materials Project, and the Materials Project or the COD lists a sample in its space group.", "No moments survive from a start with parallel spins.", "The band gap is direct, at Γ."]}, "run_times": {"relaxation_and_ground_state": ["r²SCAN+rVV10 single point, 2 runs (18 atoms): 23 s (3×3×3 k-mesh) and 46 s (24 k-points, spin-polarised) on 4 vCPUs (AMD EPYC).", "r²SCAN+rVV10 single point (18 atoms, 5×5×5 k-mesh): 13 s on 16 vCPUs (AMD EPYC).", "r²SCAN+rVV10 relaxation (18 atoms, 24 k-points, 5 steps): 18 s on 16 vCPUs (AMD EPYC).", "r²SCAN+rVV10 single point with band energies (18 atoms, 24 k-points, bands at 34 k-points): 23 s on 16 vCPUs (AMD EPYC).", "r²SCAN+rVV10 single point with band energies (18 atoms, 24 k-points, bands at 3 k-points): 21 s on 4 vCPUs (AMD EPYC).", "r²SCAN+rVV10+SOC single point with band energies (18 atoms, 3×3×3 k-mesh, bands at 10 k-points): 33 s on 16 vCPUs (AMD EPYC).", "Together these used 29 vCPU-minutes."]}}